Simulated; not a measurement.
{"formula": "Fe3O2(BO3)", "space_group": "Pbam", "property": "electronic permittivity and Born charges", "method": {"name": "HSE06 perturbation theory, with the ions held, on the structure from r²SCAN+U (U = 2.5 eV on Fe), in its magnetic order and averaged over that order's domains", "program": "dft", "known_error": "In our tests of HSE06 on 15 magnetic insulators, beside four in which it gave no value or didn't finish, the electronic permittivity was typically 6% from the measured one, and no crystal's mean error was much over 10%, except in two compounds of Eu, whose values were 20 and 51% too high."}, "notes": ["The indices and the reflectance, at normal incidence, hold well below the gap and above the vibrations, and the polarisability is by Clausius and Mossotti's relation. A single permittivity is a mean over directions, and the single index and the reflectance follow from the mean electronic permittivity. The principal indices are listed lowest first, and the birefringence is their spread.", "Tensors have x along a and y in the plane of a and b, and a Born tensor is that of the atom at its site's listed position, with a row for each direction of the field. An element's sites are numbered in the structure's order.", "The structure's stability wasn't tested in HSE06.", "The remaining notes are on the crystal's structure and ground state.", "In our tests on oxides, the gap in r²SCAN with a U missed measured ones by 0.5 eV on average, and was about as often too wide as too narrow.", "r²SCAN+U can choose the wrong magnetic order, or give one to a crystal that really has none."], "caution": "Some of these results are doubtful; see the notes after them.", "values": {"electronic_permittivity": 4.85, "refractive_index": 2.2, "principal_refractive_indices": [2.085, 2.147, 2.368], "birefringence": 0.283, "reflectance_below_the_gap": 0.141, "electronic_polarisability_Å3_per_formula_unit": 12.1, "electronic_permittivity_tensor": [[5.61, 0, 0], [0, 4.61, 0], [0, 0, 4.35]], "born_charges_e": [{"site": "Fe1", "mean": 1.42, "tensor": [[-0.06, 1.87, 0], [1.6, 1.93, 0], [0, 0, 2.37]]}, {"site": "Fe2", "mean": 2.4, "tensor": [[3.25, -1.31, 0], [0.14, 1.92, 0], [0, 0, 2.04]]}, {"site": "Fe3", "mean": 4.14, "tensor": [[4.47, 0.23, 0], [0.29, 3.56, 0], [0, 0, 4.39]]}, {"site": "Fe4", "mean": 2.4, "tensor": [[2.43, 0.57, 0], [0.69, 2.73, 0], [0, 0, 2.04]]}, {"site": "B", "mean": 2.31, "tensor": [[2.87, -0.98, 0], [-0.16, 3.38, 0], [0, 0, 0.68]]}, {"site": "O1", "mean": -1.92, "tensor": [[-2.61, -0.57, 0], [-0.31, -1.83, 0], [0, 0, -1.31]]}, {"site": "O2", "mean": -2.03, "tensor": [[-2.09, 0.57, 0], [-0.56, -2.67, 0], [0, 0, -1.33]]}, {"site": "O3", "mean": -2.13, "tensor": [[-1.99, 1.03, 0], [0.21, -3.04, 0], [0, 0, -1.35]]}, {"site": "O4", "mean": -2.14, "tensor": [[-1.68, 0, 0], [-0.28, -1.86, 0], [0, 0, -2.89]]}, {"site": "O5", "mean": -2.54, "tensor": [[-2.99, -0.06, 0], [-0.71, -2.18, 0], [0, 0, -2.43]]}]}, "structure": {"cell": {"a": 9.513, "b": 12.316, "c": 3.08}, "sites": [["Fe", "2a", 0, 0, 0], ["Fe", "2d", 0, 0.5, 0.5], ["Fe", "4g", 0.2444, 0.387, 0], ["Fe", "4h", -0.0018, 0.2261, 0.5], ["B", "4g", 0.2349, 0.638, 0], ["O", "4g", 0.1209, 0.1383, 0], ["O", "4g", 0.1598, 0.542, 0], ["O", "4g", 0.1628, 0.7352, 0], ["O", "4h", 0.1174, 0.918, 0.5], ["O", "4h", 0.1105, 0.3595, 0.5]], "relaxed_in": "r²SCAN+U (U = 2.5 eV on Fe)", "starting_structure": "a measured one from the Crystallography Open Database"}, "ground_state": {"method": "r²SCAN+U", "program": "dft", "energy_above_hull_meV_per_atom": 0, "magnetic_order": "antiferromagnetic"}, "notes_on_the_results": {"notes": ["Where the gap without exact exchange is narrow or closed, as it is here, HSE06's electronic permittivity can be far off.", "The remaining notes are on the crystal's structure and ground state.", "The lowest calculated mixture of competing phases rests on the fitted energy of Fe, with which that metal's compounds are usually off by 0.1 eV for each of its atoms, and seldom by over 0.3. Alloys and other metal-rich compounds of Fe are left out in r²SCAN+U, and one of them might lower the mixture.", "In its magnetic order, a distortion shifts atoms by up to 0.03 Å, which is averaged out in the structure that is given."]}, "run_times": {"this_property": ["HSE06 single point (72 atoms, 12 k-points, spin-polarised): 2.6 h on 16 vCPUs (AMD EPYC).", "HSE06 DFPT permittivity and Born charges with their ground state (72 atoms, 12 k-points, further k-points of its own for the field's response, spin-polarised): 37 min on 32 vCPUs (AMD EPYC).", "Together these used 62 vCPU-hours."]}}